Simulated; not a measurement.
{"formula": "ZnV2O(PO4)2", "space_group": "Pnma", "property": "orbital make-up of the electronic states", "method": {"name": "r²SCAN+U (U = 1 eV on V), with Löwdin's projections of the states", "program": "our DFT code", "known_error": "In our tests on eleven compounds of Cr to Ni, VASP's U, which acts on other orbitals than our DFT code's, gave the d states 1 to 9 points more of the valence edge, in one made the lowest empty state another band's, and moved the d states' centre up by up to 0.4 eV and the anion's p down by up to 0.6 in the five where those were compared, while another choice of orbitals often changes a share by 10 to 60% of itself."}, "notes": ["Our DFT code projects the states on free atoms' orbitals, made orthogonal by Löwdin's method, and our own script averages over energy, so counts and shares are approximate.", "A shell's centre is the mean energy of the middle 80% of its filled states, over all its element's atoms, and its marks are the means around their 10% and 90% points. Its count includes its share of the bonds, so a formally empty shell has one too.", "What a shell has below the lowest energy that is counted, as in the 2s bands of N, O and F, is left out, so its count can be short.", "In our tests against measurement (in arXiv:1505.05245 and arXiv:2007.11150), r²SCAN put the d states of Zn and Cd 1.6 to 3.2 eV too high.", "Energies are from the valence-band top, and states are counted down to −12 eV, or −17 for Zn 3d. A shell may have gaps between its marks, so its centre is a mean and needn't be a level. Weight in a distant band can pull a mark far out, and the centre too.", "The U lowers the filled states of the shell that it acts on and raises the empty ones, so these figures depend on its size.", "The shares of the highest filled and the lowest empty state are means over any states that are degenerate with them. Those within 0.3 eV can differ, since a flatter band nearby can outweigh that state.", "The rest of the states lies in shells that aren't named, such as most elements' outer s, or in no orbital, as between the atoms. Most metals' empty p shells aren't projected on, so their neighbours' counts and shares take in part of that weight.", "The remaining notes are on the crystal's structure and ground state.", "In our tests on oxides, the gap in r²SCAN with a U missed measured ones by 0.5 eV on average, and was about as often too wide as too narrow.", "r²SCAN+U can choose the wrong magnetic order, or give one to a crystal that really has none."], "caution": "The crystal's structure or ground state is in some doubt; see the notes after the results.", "structure": {"cell": {"a": 14.175, "b": 6.21, "c": 7.23}, "sites": [["Zn", "4c", 0.2274, 0.25, 0.0742], ["V", "4a", 0, 0, 0], ["V", "4c", 0.1233, 0.25, 0.6463], ["P", "4c", 0.3066, 0.25, 0.6122], ["P", "4c", 0.4273, 0.25, 0.1291], ["O", "4c", -0.0007, 0.25, 0.5198], ["O", "4c", 0.0493, 0.25, 0.8682], ["O", "4c", 0.234, 0.25, 0.4553], ["O", "4c", 0.247, 0.25, 0.7937], ["O", "4c", 0.4737, 0.25, 0.3217], ["O", "8d", 0.1349, 0.5381, 0.1061], ["O", "8d", 0.1432, 0.5608, 0.6188]], "relaxed_in": "r²SCAN+U (U = 1 eV on V)", "starting_structure": "a calculated one from the Materials Project"}, "values": {"filled_shells": {"Zn 3d": {"electrons_per_atom": 10.0, "centre_eV": -6.76, "lower_mark_eV": -7.7, "upper_mark_eV": -5.3}, "V 3d": {"electrons_per_atom": 3.1, "centre_eV": -2.37, "lower_mark_eV": -6.8, "upper_mark_eV": -0.2}, "P 3p": {"electrons_per_atom": 1.0, "centre_eV": -7.25, "lower_mark_eV": -8.4, "upper_mark_eV": -4.4}, "O 2p": {"electrons_per_atom": 5.0, "centre_eV": -4.93, "lower_mark_eV": -8.3, "upper_mark_eV": -2.6}}, "shares_within_0.3_eV_of_the_valence_band_top_percent": {"V 3d": 76, "O 2p": 21, "P 3p": 1, "the rest": 2}, "shares_within_0.3_eV_of_the_conduction_band_bottom_percent": {"V 3d": 89, "O 2p": 8, "the rest": 2}, "shares_of_the_highest_filled_state_percent": {"V 3d": 72, "O 2p": 26, "the rest": 2}, "shares_of_the_lowest_empty_state_percent": {"V 3d": 94, "O 2p": 6, "the rest": 1}, "other_spins_edge_below_the_valence_band_top_eV": 2.06, "other_spins_edge_above_the_conduction_band_bottom_eV": 1.28, "top_and_bottom_have_opposite_spins": false}, "ground_state": {"method": "r²SCAN+U", "program": "our DFT code", "energy_above_hull_meV_per_atom": 56, "magnetic_order": "ferromagnetic", "kind_of_order_is_decided_in_this_method": false}, "notes_on_the_results": {"notes": ["The remaining notes are on the crystal's structure and ground state.", "The magnetic order is undecided, since the lowest states are too close to rank with confidence.", "The gap depends on the order: in r²SCAN+U and on the same k-points, another state, with opposed spins and no net moment, has a gap that is 0.17 eV wider.", "The electrons with a U may settle in several states, and this is the lowest that a search found in this cell."]}, "run_times": {"this_property": ["Our DFT code, r²SCAN+U single point with density of states (56 atoms, 48 k-points, 288-point k-mesh for the density of states, spin-polarised): 4.0 min on 16 vCPUs (AMD EPYC)."]}}